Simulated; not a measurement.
{"formula": "YZr4O9", "space_group": "P1", "property": "a calculation that gave no result", "of": {"calculation": "a fit to the energies of spin orders", "settings": {"transition": "Curie"}}, "method": {"name": "a fit to the energies of spin orders, for the crystal as relaxed in r²SCAN", "program": "The DFT code for the ground state"}, "notes": ["The remaining notes are on the crystal's structure and ground state.", "r²SCAN can choose the wrong magnetic order, or give one to a crystal that really has none."], "caution": "The crystal's structure or ground state is in some doubt; see the notes after the results.", "structure": {"cell": {"a": 5.193, "b": 6.144, "c": 6.252, "alpha": 80.55, "beta": 69.04, "gamma": 67.4}, "sites": [["Y", "1a", 0, 0, 0], ["Zr", "1a", 0.2536, 0.4237, 0.2126], ["Zr", "1a", 0.3607, 0.8475, 0.4292], ["Zr", "1a", 0.6423, 0.2449, 0.5503], ["Zr", "1a", 0.7587, 0.6566, 0.7957], ["O", "1a", 0.0544, 0.1662, 0.2788], ["O", "1a", 0.2235, 0.4902, 0.548], ["O", "1a", 0.3895, 0.7348, 0.1248], ["O", "1a", 0.4248, 0.9717, 0.7242], ["O", "1a", 0.5731, 0.0855, 0.2925], ["O", "1a", 0.6477, 0.3435, 0.8847], ["O", "1a", 0.7289, 0.5792, 0.4826], ["O", "1a", 0.9488, 0.935, 0.6652], ["O", "1a", 0.9968, 0.6279, 0.0086]], "relaxed_in": "r²SCAN", "starting_structure": "a calculated one from the Materials Project"}, "ground_state": {"method": "r²SCAN", "program": "dft", "energy_above_hull_meV_per_atom": 83, "magnetic_order": "ferromagnetic", "kind_of_order_is_decided_in_this_method": false}, "notes_on_the_results": {"notes": ["The calculation in r²SCAN gave no ordering temperature. The couplings were to be fitted to the energies of collinear orders. 15 runs were made, in cells of up to 28 atoms, of which 6 are left out, for moments that changed their sizes or directions. The k-meshes have 54 to 120 points. That leaves too few to fix the couplings, so there are no values. Spins that turn over or change size with their order don't follow a Heisenberg model.", "The remaining notes are on the crystal's structure and ground state.", "The magnetic order is undecided, since the lowest states are too close to rank with confidence.", "The gap depends on the order: in r²SCAN and on the same k-points, another state, with opposed spins and no net moment, has a gap that is 0.12 eV wider.", "In r²SCAN, a gap as narrow as this crystal's is often half the real one, or less."]}, "run_times": {"this_calculation": ["r²SCAN single point, 15 runs (spin-polarised): from 10 s (14 atoms, 120 k-points) to 68 s (28 atoms, 60 k-points) on 16 vCPUs (AMD EPYC), summing to 8.3 min."]}}